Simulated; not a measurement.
{"material": "amorphous Sb₂₃Se₃₉Te₃₈", "nominal_atomic_percent": {"Sb": 23.0, "Se": 39.0, "Te": 38.0}, "how_its_cells_were_made": "A learned potential (a NEP) cooled 6 melts of about 100 atoms (starting temperature 1200 K) at 0.7 K/ps, under 0.3 GPa, and another, PET-MAD, annealed them. VASP, in r²SCAN+rVV10 without spin, then relaxed each glass's atoms and volume at 0 K. The melts were cooled under a load, which was chosen to bring six trial glasses near their measured densities. So fast a quench leaves more disorder than a real glass has, and the composition may really crystallise or unmix.", "cell": "Number 3 of 6. One cell's values scatter about the glass's.", "atoms_in_the_cell": {"Sb": 22, "Se": 38, "Te": 37}, "structure": {"method": "A learned potential's quench, last relaxed in r²SCAN+rVV10 by our DFT code.", "cubic_cell_side_angstrom": 14.719, "positions_angstrom": {"Sb": [[4.33, 6.37, 9.44], [9.22, 1.73, 5.88], [0.36, 3.6, 7.06], [5.95, 8.48, 1.85], [3.72, 6.03, 13.59], [10.15, 7.72, 7.42], [0.58, 1.37, 0.63], [1.57, 12.65, 13.77], [11.68, 3.81, 0.29], [13.48, 10.19, 12.17], [13.85, 6.25, 2.29], [8.0, 6.26, 14.02], [7.83, 4.8, 3.67], [5.58, 7.08, 5.65], [5.94, 9.28, 12.55], [7.25, 12.46, 5.7], [11.29, 10.73, 9.26], [3.23, 3.13, 11.3], [7.62, 13.54, 9.35], [13.77, 8.29, 5.56], [12.35, 13.88, 0.03], [5.89, 10.2, 8.48]], "Se": [[9.17, 13.37, 7.19], [9.69, 4.27, 5.44], [4.51, 3.56, 13.55], [5.66, 4.49, 5.09], [14.1, 12.75, 12.31], [9.67, 2.08, 1.15], [7.5, 9.91, 6.47], [9.94, 6.12, 1.25], [0.5, 6.37, 4.47], [3.78, 7.5, 3.14], [14.7, 13.53, 1.25], [0.52, 2.69, 9.47], [2.06, 5.5, 11.57], [2.21, 0.45, 13.55], [7.95, 8.95, 14.25], [12.58, 6.39, 7.38], [6.36, 12.01, 1.94], [6.55, 7.18, 8.24], [5.45, 12.89, 8.04], [10.12, 3.17, 12.43], [13.81, 10.06, 9.62], [1.08, 9.14, 12.72], [5.89, 6.68, 11.97], [11.67, 7.32, 4.2], [12.86, 3.86, 2.64], [11.28, 10.04, 6.75], [10.19, 8.32, 9.91], [11.44, 11.37, 0.4], [5.0, 3.87, 9.55], [7.94, 11.11, 10.18], [3.89, 9.77, 6.35], [6.05, 5.98, 1.05], [13.32, 1.87, 13.77], [7.28, 2.08, 7.62], [7.89, 7.34, 4.23], [5.93, 2.33, 1.38], [8.77, 5.24, 9.6], [12.98, 6.09, 13.49]], "Te": [[9.1, 12.41, 3.38], [7.45, 1.1, 3.05], [11.88, 0.55, 2.6], [13.2, 1.76, 5.95], [4.34, 12.73, 3.33], [12.84, 13.36, 8.05], [8.56, 2.64, 9.8], [13.45, 10.83, 3.44], [0.7, 13.96, 8.77], [13.24, 4.1, 10.5], [2.62, 2.06, 6.3], [0.95, 12.72, 4.59], [3.68, 12.48, 11.47], [2.5, 9.72, 3.61], [5.36, 0.35, 4.67], [11.4, 0.28, 9.67], [2.94, 5.87, 6.93], [9.45, 14.16, 12.77], [2.92, 4.15, 2.8], [1.74, 12.0, 7.13], [10.84, 9.4, 2.94], [10.58, 5.54, 11.52], [11.58, 7.77, 0.13], [3.97, 9.28, 14.62], [0.52, 9.58, 1.57], [6.68, 14.65, 13.81], [2.01, 8.45, 7.46], [13.82, 6.64, 9.62], [5.27, 12.11, 14.11], [10.02, 11.53, 12.93], [2.7, 9.87, 10.87], [7.84, 3.06, 14.23], [11.26, 2.45, 7.83], [1.65, 1.81, 3.74], [5.42, 0.57, 11.5], [1.3, 4.89, 0.73], [11.44, 13.37, 4.55]]}}, "density": {"method": "The volume that VASP's r²SCAN+rVV10 gave after the learned potential's quench.", "known_error": "It was about 4% under the measured density in 32 chalcogenide glasses and films.", "g_per_cm3": 5.42}, "thermal_conductivity": {"method": "Calculated by the harmonic theory of Allen and Feldman, in r²SCAN+rVV10 without spin, by our plane-wave PAW DFT code. That relaxed the cell's atoms again at its volume, to 0.003 eV/Å, and found its force constants by perturbation theory, at 300 eV and Γ. They were interpolated to 4×4×4 wavevectors. The long-ranged forces of the Born charges are left out in this cell, where the filled and empty levels at that k-point, which may be a defect's, lie within 0.5 eV, and the levels there are smeared by 0.05 eV. A mode's diffusivity sums its couplings to the others by the heat flux, and we gave that sum's delta function a Gaussian's standard deviation of 0.3 meV, which is four spacings of the lower half of the modes. The modes have Bose–Einstein statistics, and the structure is frozen at every temperature. Anharmonicity, the long free paths of sound waves, any electrons' heat and a film's interfaces are left out.", "known_error": "It usually reads low, and it failed its check on changes. For about 35 chalcogenide glasses and films at room temperature, it gave a median of about 0.75 of the measured value, and 0.6 to 1.15 for eight in ten. Most bulk selenides read about 0.7, as did Ge₂Sb₂Te₅, the best-measured film, while one laboratory's films and two Te-rich glasses mostly read high. It followed the changes among bulk Ge–Ga–Se glasses, but among like tellurides it did worse than assuming none. Other temperatures are unchecked, and many such glasses soften or crystallise below 600 K.", "at_300_k_w_per_m_k": 0.147, "along_x_y_and_z_at_300_k_w_per_m_k": [0.151, 0.145, 0.146], "by_temperature_w_per_m_k": {"100 K": 0.137, "150 K": 0.143, "200 K": 0.146, "250 K": 0.147, "300 K": 0.147, "400 K": 0.148, "500 K": 0.148, "600 K": 0.149}}, "run_times": ["r²SCAN+rVV10 relaxation, perturbation theory and Allen–Feldman sums in our DFT code (97 atoms): 1,333 s on 16 vCPUs (AMD EPYC)."]}